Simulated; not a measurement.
{"material": "I4/mmm K₂HgO₂(001) on Fdd2 PdF₄(010)", "family": "junctions of semiconductors and insulators", "design": {"substrate": "PdF4", "film": "K2HgO2", "fit": 1}, "method": "One abrupt interface between two stoichiometric slabs in vacuum, at 0 K, with the film strained to the substrate. Indices are on the axes of each space group's standard setting. Each crystal was relaxed beforehand in r²SCAN+rVV10 in VASP. The learned potential PET-MAD ranked its faces and endings, and with D3 chose the arrangement, and but for magnetic metals and some other magnets set the film's thinning and inner displacements and each slab's far face, which DFT holds as they are. r²SCAN+rVV10 in our DFT code (PAW, 480 eV, dipole correction) relaxed up to 6 Å on each side of the interface, and the same atoms of each slab alone, for up to three pairs of endings. The values are those of the pair with the highest work of separation less the cost of its two cuts, which is the potential's less what the bare slabs gain in DFT. Band edges are those of the unstrained bulk crystals in HSE06, plus any spin–orbit shift from r²SCAN in VASP, lined up by the atoms' potentials in each slab's middle, and followed to the interface along any field there.", "check_against_measurements": {"summary": "The valence offsets were compared with published measurements on 103 pairs, whatever face was measured, and the conduction offsets on 40, many of them derived from measured gaps. They were 0.91 and 0.93 eV off (root mean square). Half of the valence offsets were within 0.38 eV, but 19 missed by over 1 eV, and the worst by 3.9 eV. Sorted afterwards, those with a face that is said to be made neutral by a partly filled plane, or with a warning of a field, did no better than predicting no change, and those with a gap of over 6 eV were about 1.2 eV off. The work and the dipole are unchecked. About a fifth of the library was added after this comparison: most of its magnets, ordered alloys and semimetals, every crystal of over 24 atoms, and those with Pr, Nd or a noble gas.", "properties": {"valence offset": {"bar": "missed, with a mean error in a change of 0.92 eV, against a bar of 0.35 and 1.76 for predicting no change", "least_change_taken_as_resolved": "0.95 eV"}, "conduction offset": {"bar": "missed, with a mean error in a change of 0.70 eV, against a bar of 0.35 and 1.42 for predicting no change", "least_change_taken_as_resolved": "0.95 eV"}}}, "known_limit": "Our DFT code often warns that a k-mesh, which is shifted off Γ, lacks the crystal's symmetry. For 107 bulk crystals with that warning, the HSE06 gaps were within 0.1 eV of VASP's. Its effect on the slabs is untested.", "warnings": ["Nothing tests how far the two crystals would react in time, or whether this interface could be grown. Other faces, endings or oxygen contents can give very different values."], "caution": "Some of these results are doubtful; see the notes after them.", "substrate": {"formula": "PdF4", "space_group": "Fdd2", "lattice_lengths_A": [9.1, 9.437, 5.586], "face": "(010)", "cells_in_the_ending": 1, "outer_planes_before_relaxing": "F, F at 0.7 Å, Pd at 1.5 Å, F₂ at 2.4 Å (the cut goes through a plane of F₂, and leaves it partly filled, with F)", "on_the_relaxed_bare_face": "each element's outermost atom lies at a depth of 0.0 Å for F and 1.3 Å for Pd", "hse06_gap_eV": 2.96, "r2scan_rvv10_gap_without_spin_orbit_coupling_eV": 1.27, "spin_orbit_coupling_included": true, "bare_ionisation_energy_eV": 12.17, "bare_electron_affinity_eV": 9.21}, "film": {"formula": "K2HgO2", "space_group": "I4/mmm", "lattice_lengths_A": [3.856, 3.856, 13.988], "face": "(001)", "cells_in_the_ending": 1, "outer_planes_before_relaxing": "K, O at 0.4 Å, Hg at 2.4 Å", "on_the_relaxed_bare_face": "each element's outermost atom lies at a depth of 0.0 Å for K, 0.4 Å for O and 2.3 Å for Hg", "note": "The lattice lengths are the unstrained crystal's, and the bare levels the strained film's.", "hse06_gap_eV": 3.29, "r2scan_rvv10_gap_without_spin_orbit_coupling_eV": 2.36, "spin_orbit_coupling_included": true, "bare_ionisation_energy_eV": 3.95, "bare_electron_affinity_eV": 0.67}, "fit": "5 cells of K₂HgO₂(001) on 3 of PdF₄(010), with [1-10] along [001], in 76.2 Å² and 225 atoms; the film is strained by +2.4% and +0.1% in the plane and −0.3% along its normal", "values": {"valence_offset_eV": 1.12, "conduction_offset_eV": 1.45, "work_of_separation_J_per_m2": 1.46, "shortest_distance_across_A": 2.53, "interface_dipole_eV": -7.1, "alignment": "staggered (type II), with the lower conduction edge in PdF₄ and the higher valence edge in K₂HgO₂"}, "standard_errors": {}, "definitions": {"valence_offset_eV": "The film's valence edge less the substrate's.", "conduction_offset_eV": "The film's conduction edge less the substrate's.", "work_of_separation_J_per_m2": "The energy to part the interface into two relaxed slabs, with the film still strained.", "shortest_distance_across_A": "The shortest distance between an atom of the substrate and one of the film.", "interface_dipole_eV": "How far joining raises the film's levels against the substrate's, from where a common vacuum level puts them."}, "search": ["the learned potential PET-MAD, with D3's dispersion, relaxed 32 placings, and has a work of separation of 1.72 J/m² for this one", "PdF₄ ends, before relaxing and in one cell of its face, in F, F at 0.7 Å, Pd at 1.5 Å, F₂ at 2.4 Å (the cut goes through a plane of F₂, and leaves it partly filled, with F)", "K₂HgO₂ ends, before relaxing and in one cell of its face, in K, O at 0.4 Å, Hg at 2.4 Å"], "other_endings": [], "bonding": "shortest distance across 2.53 Å (K–F, the film's atom first); contacts within 1.17 times their covalent radii and 0.7 Å of both atoms' shortest: K–F 23.6 per nm² at 2.53–2.99 Å", "structure": {"cell_A": [[-2.923, 4.761, 0.0], [-10.171, -9.521, 0.0], [0.0, 0.0, 60.48]], "symbols": "F F Pd F F F F Pd F F F F Pd F F F F Pd F F F F Pd F F F F Pd F F F F Pd F F F F Pd F F F F Pd F F F F Pd F F F F Pd F F F F Pd F F F F Pd F F F F Pd F F F F Pd F F F F Pd F F F F Pd F F F F Pd F F F F Pd F F F F Pd F F F F Pd F F F F Pd F F F F Pd F F F F Pd F F F F Pd F F F F Pd F F F F Pd F F F F Pd F F F F Pd F F F F Pd F F K O Hg O K K O Hg O K K O Hg O K K O Hg O K K O Hg O K K O Hg O K K O Hg O K K O Hg O K K O Hg O K K O Hg O K K O Hg O K K O Hg O K K O Hg O K K O Hg O K K O Hg O K", "substrate_atoms": 150, "positions_from_the_learned_potential_A": [[-2.9, -2.19, 7.8], [-5.47, -2.22, 8.43], [-3.89, -2.49, 9.33], [-3.7, -0.76, 9.91], [-5.12, 1.69, 10.23], [-4.9, -3.07, 10.95], [-0.98, -0.71, 10.86], [-4.16, 2.44, 11.74], [-2.82, -1.75, 12.5], [-6.73, -4.13, 12.6], [-5.52, -1.74, 13.26], [-6.93, 0.6, 13.29], [-5.38, 0.07, 14.12], [-5.14, 1.71, 14.95], [-3.7, -0.64, 14.97], [-1.03, -0.64, 15.63], [-4.89, -3.05, 15.65], [-5.13, -4.69, 16.48], [-6.7, -4.16, 17.31], [-2.84, -1.75, 17.33], [-6.97, 0.63, 17.99], [-5.49, -1.78, 18.01], [-3.92, -2.31, 18.84], [-3.68, -0.67, 19.67], [-5.16, 1.74, 19.69], [-4.91, -3.02, 20.35], [-1.01, -0.67, 20.36], [-4.17, 2.45, 21.2], [-2.82, -1.78, 22.03], [-6.72, -4.13, 22.04], [-5.51, -1.75, 22.71], [-6.95, 0.6, 22.72], [-5.38, 0.07, 23.56], [-5.14, 1.71, 24.39], [-3.7, -0.64, 24.4], [-1.03, -0.64, 25.07], [-4.89, -3.05, 25.08], [-5.13, -4.69, 25.92], [-6.68, -4.15, 26.75], [-2.88, -1.74, 26.8], [-7.03, 0.68, 27.5], [-5.5, -1.67, 27.75], [-3.88, -2.31, 28.38], [-3.43, -0.61, 29.3], [-5.01, 1.77, 29.0], [-4.8, -2.95, 30.01], [-4.49, 2.31, 31.68], [-4.02, 0.91, 30.46], [-5.51, -0.03, 31.13], [-5.42, -4.57, 31.98], [-10.66, -6.95, 7.8], [-3.05, 2.54, 8.43], [-1.48, 2.27, 9.33], [-11.46, -5.52, 9.91], [-9.95, -7.83, 10.23], [-2.49, 1.7, 10.95], [-8.73, -5.48, 10.86], [-8.99, -7.08, 11.74], [-10.57, -6.51, 12.5], [-4.31, 0.63, 12.6], [-3.1, 3.02, 13.26], [-1.6, 0.6, 13.29], [-0.04, 0.07, 14.12], [-9.97, -7.81, 14.95], [-11.46, -5.4, 14.97], [-8.79, -5.4, 15.63], [-2.47, 1.71, 15.65], [-2.71, 0.07, 16.48], [-4.28, 0.6, 17.31], [-10.6, -6.51, 17.33], [-1.63, 0.63, 17.99], [-3.07, 2.98, 18.01], [-1.5, 2.45, 18.84], [-11.43, -5.43, 19.67], [-10.0, -7.78, 19.69], [-2.5, 1.74, 20.35], [-8.77, -5.43, 20.36], [-9.01, -7.07, 21.2], [-10.58, -6.54, 22.03], [-4.3, 0.63, 22.04], [-3.09, 3.01, 22.71], [-1.61, 0.6, 22.72], [-0.04, 0.07, 23.56], [-9.97, -7.81, 24.39], [-11.46, -5.4, 24.4], [-8.79, -5.4, 25.07], [-2.47, 1.71, 25.08], [-2.71, 0.07, 25.92], [-4.27, 0.59, 26.77], [-10.63, -6.54, 26.7], [-1.68, 0.65, 27.49], [-3.07, 3.05, 27.64], [-11.62, -7.08, 28.29], [-11.14, -5.34, 29.04], [-9.77, -7.63, 28.86], [-2.35, 1.89, 29.96], [-9.67, -7.52, 31.53], [-11.94, -3.99, 30.26], [-0.45, -0.18, 30.41], [-3.0, 0.08, 31.86], [-8.24, -2.19, 7.8], [-7.89, -6.98, 8.43], [-9.23, -2.49, 9.33], [-6.12, -5.52, 9.91], [-7.53, -3.07, 10.23], [-10.24, -3.07, 10.95], [-6.31, -0.71, 10.86], [-6.57, -2.32, 11.74], [-8.16, -1.75, 12.5], [-12.06, -4.13, 12.6], [-7.94, -6.5, 13.26], [-9.35, -4.16, 13.29], [-7.8, -4.69, 14.12], [-7.56, -3.05, 14.95], [-6.12, -5.4, 14.97], [-6.37, -0.64, 15.63], [-10.23, -3.05, 15.65], [-10.47, -4.69, 16.48], [-12.04, -4.16, 17.31], [-8.18, -1.75, 17.33], [-9.39, -4.13, 17.99], [-7.91, -6.54, 18.01], [-9.26, -2.31, 18.84], [-6.1, -5.43, 19.67], [-7.58, -3.02, 19.69], [-10.25, -3.02, 20.35], [-6.35, -0.67, 20.36], [-6.59, -2.31, 21.2], [-8.16, -1.78, 22.03], [-12.06, -4.13, 22.04], [-7.93, -6.51, 22.71], [-9.37, -4.16, 22.72], [-7.8, -4.69, 23.56], [-7.56, -3.05, 24.39], [-6.12, -5.4, 24.4], [-6.37, -0.64, 25.07], [-10.23, -3.05, 25.08], [-10.47, -4.69, 25.92], [-12.03, -4.16, 26.74], [-8.18, -1.73, 26.87], [-9.43, -4.08, 27.47], [-7.81, -6.33, 27.81], [-9.18, -2.36, 28.44], [-8.68, -0.75, 29.46], [-7.47, -3.28, 28.98], [-10.15, -3.02, 30.07], [-6.94, -2.47, 31.55], [-6.47, -3.98, 30.52], [-7.95, -4.93, 31.18], [-11.24, -5.01, 31.69], [-9.52, -5.79, 52.68], [-10.98, -3.41, 52.27], [-10.98, -3.41, 50.3], [-10.99, -3.41, 48.33], [-9.53, -5.79, 47.96], [-10.99, -3.41, 45.72], [-9.53, -5.79, 45.34], [-9.53, -5.79, 43.35], [-9.53, -5.79, 41.37], [-10.99, -3.41, 40.99], [-9.53, -5.79, 38.75], [-11.0, -3.41, 38.42], [-10.89, -3.38, 36.45], [-10.7, -3.31, 34.54], [-9.51, -5.75, 33.34], [-4.0, 0.87, 52.68], [-2.54, -1.51, 52.27], [-2.54, -1.51, 50.3], [-2.55, -1.51, 48.33], [-4.01, 0.87, 47.96], [-2.55, -1.51, 45.72], [-4.01, 0.87, 45.34], [-4.01, 0.87, 43.35], [-4.01, 0.87, 41.37], [-2.55, -1.51, 40.99], [-4.01, 0.87, 38.75], [-2.56, -1.51, 38.46], [-2.57, -1.45, 36.48], [-2.56, -1.37, 34.56], [-4.11, 1.05, 33.95], [-0.22, -0.08, 52.68], [-1.67, 2.3, 52.27], [-1.68, 2.3, 50.3], [-1.69, 2.3, 48.33], [-0.22, -0.08, 47.96], [-1.68, 2.3, 45.72], [-0.22, -0.08, 45.34], [-0.22, -0.08, 43.35], [-0.22, -0.08, 41.37], [-1.68, 2.3, 40.99], [-0.22, -0.08, 38.75], [-1.67, 2.31, 38.41], [-1.65, 2.31, 36.43], [-1.67, 2.31, 34.51], [-0.57, -0.14, 33.03], [-8.66, -1.98, 52.68], [-7.19, -4.36, 52.27], [-7.2, -4.36, 50.3], [-7.21, -4.37, 48.33], [-8.66, -1.98, 47.96], [-7.2, -4.37, 45.72], [-8.66, -1.98, 45.34], [-8.66, -1.99, 43.35], [-8.66, -1.98, 41.37], [-7.2, -4.37, 40.99], [-8.66, -1.98, 38.75], [-7.18, -4.37, 38.44], [-7.32, -4.35, 36.48], [-7.55, -4.33, 34.58], [-8.54, -1.91, 33.44], [-4.87, -2.93, 52.68], [-6.33, -0.55, 52.27], [-6.33, -0.55, 50.3], [-6.34, -0.56, 48.33], [-4.88, -2.94, 47.96], [-6.34, -0.56, 45.72], [-4.88, -2.94, 45.34], [-4.88, -2.94, 43.35], [-4.88, -2.94, 41.37], [-6.34, -0.56, 40.99], [-4.88, -2.94, 38.75], [-6.36, -0.56, 38.43], [-6.27, -0.64, 36.46], [-6.11, -0.72, 34.55], [-4.39, -2.18, 32.62]], "relaxed_positions_A": [[-2.9, -2.19, 7.8], [-5.47, -2.22, 8.43], [-3.89, -2.49, 9.33], [-3.7, -0.76, 9.91], [-5.12, 1.69, 10.23], [-4.9, -3.07, 10.95], [-0.98, -0.71, 10.86], [-4.16, 2.44, 11.74], [-2.82, -1.75, 12.5], [-6.73, -4.13, 12.6], [-5.52, -1.74, 13.26], [-6.93, 0.6, 13.29], [-5.38, 0.07, 14.12], [-5.14, 1.71, 14.95], [-3.7, -0.64, 14.97], [-1.03, -0.64, 15.63], [-4.89, -3.05, 15.65], [-5.13, -4.69, 16.48], [-6.7, -4.16, 17.31], [-2.84, -1.75, 17.33], [-6.97, 0.63, 17.99], [-5.49, -1.78, 18.01], [-3.92, -2.31, 18.84], [-3.68, -0.67, 19.67], [-5.16, 1.74, 19.69], [-4.91, -3.02, 20.35], [-1.01, -0.67, 20.36], [-4.17, 2.45, 21.2], [-2.82, -1.78, 22.03], [-6.72, -4.13, 22.04], [-5.51, -1.75, 22.71], [-6.95, 0.6, 22.72], [-5.38, 0.07, 23.56], [-5.14, 1.71, 24.39], [-3.7, -0.64, 24.4], [-1.03, -0.64, 25.07], [-4.89, -3.05, 25.08], [-5.13, -4.69, 25.92], [-6.67, -4.14, 26.76], [-2.86, -1.72, 26.79], [-7.03, 0.66, 27.47], [-5.47, -1.66, 27.74], [-3.87, -2.3, 28.38], [-3.43, -0.56, 29.33], [-5.0, 1.78, 29.01], [-4.82, -2.93, 30.04], [-4.54, 2.33, 31.71], [-4.02, 0.93, 30.48], [-5.52, -0.03, 31.1], [-5.46, -4.55, 32.0], [-10.66, -6.95, 7.8], [-3.05, 2.54, 8.43], [-1.48, 2.27, 9.33], [-11.46, -5.52, 9.91], [-9.95, -7.83, 10.23], [-2.49, 1.7, 10.95], [-8.73, -5.48, 10.86], [-8.99, -7.08, 11.74], [-10.57, -6.51, 12.5], [-4.31, 0.63, 12.6], [-3.1, 3.02, 13.26], [-1.6, 0.6, 13.29], [-0.04, 0.07, 14.12], [-9.97, -7.81, 14.95], [-11.46, -5.4, 14.97], [-8.79, -5.4, 15.63], [-2.47, 1.71, 15.65], [-2.71, 0.07, 16.48], [-4.28, 0.6, 17.31], [-10.6, -6.51, 17.33], [-1.63, 0.63, 17.99], [-3.07, 2.98, 18.01], [-1.5, 2.45, 18.84], [-11.43, -5.43, 19.67], [-10.0, -7.78, 19.69], [-2.5, 1.74, 20.35], [-8.77, -5.43, 20.36], [-9.01, -7.07, 21.2], [-10.58, -6.54, 22.03], [-4.3, 0.63, 22.04], [-3.09, 3.01, 22.71], [-1.61, 0.6, 22.72], [-0.04, 0.07, 23.56], [-9.97, -7.81, 24.39], [-11.46, -5.4, 24.4], [-8.79, -5.4, 25.07], [-2.47, 1.71, 25.08], [-2.71, 0.07, 25.92], [-4.26, 0.6, 26.77], [-10.63, -6.51, 26.7], [-1.68, 0.64, 27.48], [-3.06, 3.06, 27.65], [-11.61, -7.08, 28.3], [-11.14, -5.31, 29.07], [-9.78, -7.64, 28.86], [-2.35, 1.91, 29.99], [-9.71, -7.51, 31.53], [-11.94, -3.98, 30.27], [-0.45, -0.18, 30.41], [-3.03, 0.11, 31.88], [-8.24, -2.19, 7.8], [-7.89, -6.98, 8.43], [-9.23, -2.49, 9.33], [-6.12, -5.52, 9.91], [-7.53, -3.07, 10.23], [-10.24, -3.07, 10.95], [-6.31, -0.71, 10.86], [-6.57, -2.32, 11.74], [-8.16, -1.75, 12.5], [-12.06, -4.13, 12.6], [-7.94, -6.5, 13.26], [-9.35, -4.16, 13.29], [-7.8, -4.69, 14.12], [-7.56, -3.05, 14.95], [-6.12, -5.4, 14.97], [-6.37, -0.64, 15.63], [-10.23, -3.05, 15.65], [-10.47, -4.69, 16.48], [-12.04, -4.16, 17.31], [-8.18, -1.75, 17.33], [-9.39, -4.13, 17.99], [-7.91, -6.54, 18.01], [-9.26, -2.31, 18.84], [-6.1, -5.43, 19.67], [-7.58, -3.02, 19.69], [-10.25, -3.02, 20.35], [-6.35, -0.67, 20.36], [-6.59, -2.31, 21.2], [-8.16, -1.78, 22.03], [-12.06, -4.13, 22.04], [-7.93, -6.51, 22.71], [-9.37, -4.16, 22.72], [-7.8, -4.69, 23.56], [-7.56, -3.05, 24.39], [-6.12, -5.4, 24.4], [-6.37, -0.64, 25.07], [-10.23, -3.05, 25.08], [-10.47, -4.69, 25.92], [-12.02, -4.15, 26.75], [-8.18, -1.71, 26.85], [-9.43, -4.1, 27.45], [-7.81, -6.34, 27.82], [-9.18, -2.36, 28.45], [-8.69, -0.7, 29.49], [-7.46, -3.24, 28.99], [-10.19, -3.01, 30.1], [-6.99, -2.44, 31.58], [-6.48, -3.94, 30.53], [-7.97, -4.92, 31.15], [-11.25, -4.99, 31.71], [-9.51, -5.78, 52.67], [-10.97, -3.4, 52.26], [-10.98, -3.4, 50.29], [-10.99, -3.4, 48.32], [-9.52, -5.78, 47.95], [-10.98, -3.4, 45.71], [-9.52, -5.78, 45.33], [-9.52, -5.78, 43.34], [-9.52, -5.78, 41.36], [-10.98, -3.4, 40.98], [-9.52, -5.78, 38.74], [-10.98, -3.41, 38.36], [-10.91, -3.35, 36.39], [-10.81, -3.26, 34.47], [-9.49, -5.74, 33.36], [-4.0, 0.89, 52.67], [-2.53, -1.49, 52.26], [-2.54, -1.49, 50.29], [-2.55, -1.5, 48.32], [-4.0, 0.88, 47.95], [-2.54, -1.5, 45.71], [-4.0, 0.88, 45.33], [-4.0, 0.88, 43.34], [-4.0, 0.88, 41.36], [-2.54, -1.5, 40.98], [-4.0, 0.88, 38.74], [-2.55, -1.5, 38.41], [-2.57, -1.41, 36.45], [-2.57, -1.32, 34.52], [-4.1, 1.08, 33.97], [-0.21, -0.07, 52.67], [-1.67, 2.31, 52.26], [-1.67, 2.31, 50.29], [-1.68, 2.31, 48.32], [-0.22, -0.07, 47.95], [-1.68, 2.31, 45.71], [-0.21, -0.07, 45.33], [-0.22, -0.07, 43.34], [-0.21, -0.07, 41.36], [-1.68, 2.31, 40.98], [-0.22, -0.07, 38.74], [-1.66, 2.31, 38.37], [-1.66, 2.33, 36.4], [-1.68, 2.34, 34.47], [-0.56, -0.09, 33.06], [-8.65, -1.97, 52.67], [-7.18, -4.35, 52.26], [-7.19, -4.35, 50.29], [-7.2, -4.35, 48.32], [-8.66, -1.97, 47.95], [-7.19, -4.35, 45.71], [-8.66, -1.97, 45.33], [-8.66, -1.97, 43.34], [-8.66, -1.97, 41.36], [-7.19, -4.35, 40.98], [-8.66, -1.97, 38.74], [-7.18, -4.35, 38.4], [-7.31, -4.35, 36.44], [-7.49, -4.37, 34.53], [-8.58, -1.89, 33.49], [-4.86, -2.92, 52.67], [-6.32, -0.54, 52.26], [-6.32, -0.54, 50.29], [-6.33, -0.55, 48.32], [-4.87, -2.93, 47.95], [-6.33, -0.55, 45.71], [-4.87, -2.93, 45.33], [-4.87, -2.93, 43.34], [-4.87, -2.93, 41.36], [-6.33, -0.55, 40.98], [-4.87, -2.93, 38.74], [-6.34, -0.56, 38.37], [-6.26, -0.63, 36.41], [-6.13, -0.69, 34.49], [-4.44, -2.15, 32.65]], "largest_force_eV_per_A": 0.025}, "notes_on_the_results": {"warnings": ["Alone, the slab of PdF₄ has states deep in its gap, as a face that isn't fully reconstructed does. Its bare levels, the dipole and the work may therefore be far from a real surface's, and so may the line-up where the crystals hardly bond.", "The joined cell has next to no gap in r²SCAN, so the offsets depend on how the states there are filled.", "The joined cell has rearranged, moving an atom of F in PdF₄ by 3.3 Å and an atom of K in K₂HgO₂ by 1.6 Å, and another search could end elsewhere.", "The crystals have begun to react or mix, and the values include that. These atoms have lost at least half of their shortest bonds to their own crystal, and are bonded to the other: 1 K of K₂HgO₂ (from O to F).", "Alone, the slab of PdF₄ has rearranged, moving an atom of F by 1.8 Å, much as in the joined cell. Its bare levels are that slab's, and the work is measured against it.", "The calculated cell of PdF₄ differs in shape from its measured one by over 5%, so the fit and the strains may not be the real crystal's."]}, "run_times": ["structure search with the learned potential PET-MAD and D3 (225 atoms): 784 s on 16 vCPUs (AMD EPYC).", "r²SCAN+rVV10 potentials and edges of a bulk crystal in our DFT code, 2 runs (5 to 10 atoms): 7 to 9 s each on 16 vCPUs (AMD EPYC).", "HSE06 band edges of a bulk crystal in our DFT code, 2 runs (5 to 10 atoms): 10 to 19 s each on 16 vCPUs (AMD EPYC, Intel Xeon).", "r²SCAN+rVV10 relaxation of a slab in our DFT code, 3 runs (75 to 225 atoms): 68 to 1,524 s each on 16 vCPUs (AMD EPYC, Intel Xeon).", "r²SCAN+rVV10 single point of a slab in our DFT code, 3 runs (75 to 225 atoms): 36 to 546 s each on 16 vCPUs (AMD EPYC)."]}